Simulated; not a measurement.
{"material": "amorphous Ge₄₉Si₈Te₂₉Se₁₄", "nominal_atomic_percent": {"Ge": 49.0, "Se": 14.0, "Si": 8.0, "Te": 29.0}, "how_its_cells_were_made": "A learned potential (a NEP) cooled 6 melts of about 100 atoms (starting temperature 1200 K) at 0.7 K/ps, under 0.3 GPa, and another, PET-MAD, annealed them. VASP, in r²SCAN+rVV10 without spin, then relaxed each glass's atoms and volume at 0 K. The melts were cooled under a load, which was chosen to bring six trial glasses near their measured densities. So fast a quench leaves more disorder than a real glass has, and the composition may really crystallise or unmix.", "cell": "Number 4 of 6. One cell's values scatter about the glass's.", "atoms_in_the_cell": {"Ge": 49, "Se": 14, "Si": 8, "Te": 29}, "structure": {"method": "A learned potential's quench, last relaxed in r²SCAN+rVV10 by our DFT code.", "cubic_cell_side_angstrom": 14.051, "positions_angstrom": {"Ge": [[7.07, 6.21, 7.01], [1.9, 4.63, 12.24], [6.78, 7.96, 3.54], [11.72, 9.1, 7.39], [12.98, 3.34, 1.27], [2.71, 12.91, 7.36], [14.05, 11.68, 3.41], [9.21, 14.01, 7.41], [11.97, 12.06, 8.13], [5.52, 7.82, 5.83], [8.23, 5.26, 10.4], [1.88, 3.07, 8.9], [2.81, 2.51, 1.59], [4.34, 10.38, 0.54], [9.82, 5.07, 12.29], [10.98, 0.07, 3.98], [12.96, 0.31, 7.72], [4.06, 6.42, 8.92], [8.14, 2.98, 0.75], [8.46, 12.17, 6.02], [1.88, 2.92, 6.37], [9.53, 10.06, 6.69], [8.49, 13.43, 3.87], [12.71, 11.75, 1.21], [7.85, 11.9, 2.02], [3.99, 2.01, 9.72], [11.08, 4.83, 1.87], [3.12, 6.66, 13.14], [6.17, 11.97, 7.08], [6.58, 4.83, 0.31], [12.47, 1.06, 2.2], [12.86, 8.92, 9.72], [9.95, 6.36, 0.34], [7.67, 6.85, 1.24], [1.93, 5.35, 9.84], [3.27, 2.49, 4.18], [1.72, 8.55, 7.43], [12.09, 3.95, 9.32], [13.69, 2.08, 9.34], [6.87, 1.47, 3.96], [6.13, 4.22, 11.87], [4.58, 4.42, 1.69], [10.86, 6.83, 7.27], [0.33, 7.04, 8.92], [5.63, 12.64, 9.59], [1.09, 10.76, 6.42], [13.81, 3.44, 12.93], [4.92, 0.01, 6.59], [8.81, 6.94, 8.66]], "Se": [[8.24, 5.13, 5.16], [10.88, 9.75, 1.26], [4.64, 0.26, 4.19], [5.82, 11.07, 11.41], [9.3, 11.72, 12.47], [3.17, 10.59, 5.01], [4.21, 12.88, 0.65], [6.38, 1.36, 1.17], [11.7, 6.27, 3.7], [11.86, 12.03, 4.57], [9.01, 8.71, 4.55], [13.66, 11.22, 13.13], [11.05, 8.63, 11.49], [2.11, 10.12, 1.75]], "Si": [[0.89, 9.56, 13.98], [9.95, 6.62, 5.1], [4.8, 10.05, 6.56], [8.91, 10.55, 0.36], [7.17, 12.65, 12.4], [11.47, 8.13, 13.71], [12.86, 5.57, 7.73], [6.44, 13.16, 0.52]], "Te": [[5.88, 10.44, 3.02], [12.43, 5.28, 11.57], [3.64, 2.67, 12.4], [8.27, 9.5, 8.9], [3.87, 9.54, 8.84], [13.82, 4.4, 5.66], [5.17, 4.3, 4.28], [5.58, 4.31, 8.12], [6.89, 0.58, 10.84], [3.08, 13.5, 10.01], [0.76, 14.01, 2.2], [9.64, 2.48, 12.76], [0.89, 0.43, 5.99], [11.05, 1.56, 6.29], [1.04, 4.37, 2.3], [2.23, 8.86, 12.0], [3.72, 6.95, 1.65], [7.1, 1.57, 7.13], [9.53, 3.44, 9.01], [3.06, 6.77, 5.89], [13.68, 7.46, 0.63], [11.1, 13.72, 0.48], [13.74, 1.12, 11.74], [14.01, 11.26, 9.67], [7.38, 8.74, 13.52], [13.34, 8.89, 5.37], [10.21, 13.41, 9.7], [9.54, 3.02, 2.94], [5.2, 6.72, 11.52]]}}, "density": {"method": "The volume that VASP's r²SCAN+rVV10 gave after the learned potential's quench.", "known_error": "It was about 4% under the measured density in 32 chalcogenide glasses and films.", "g_per_cm3": 5.14}, "thermal_conductivity": {"method": "Calculated by the harmonic theory of Allen and Feldman, in r²SCAN+rVV10 without spin, by our plane-wave PAW DFT code. That relaxed the cell's atoms again at its volume, to 0.003 eV/Å, and found its force constants by perturbation theory, at 300 eV and Γ. They were interpolated to 4×4×4 wavevectors. The long-ranged forces of the Born charges are left out in this cell, where the filled and empty levels at that k-point, which may be a defect's, lie within 0.5 eV, and the levels there are smeared by 0.05 eV. A mode's diffusivity sums its couplings to the others by the heat flux, and we gave that sum's delta function a Gaussian's standard deviation of 0.42 meV, which is four spacings of the lower half of the modes. The modes have Bose–Einstein statistics, and the structure is frozen at every temperature. Anharmonicity, the long free paths of sound waves, any electrons' heat and a film's interfaces are left out.", "known_error": "It usually reads low, and it failed its check on changes. For about 35 chalcogenide glasses and films at room temperature, it gave a median of about 0.75 of the measured value, and 0.6 to 1.15 for eight in ten. Most bulk selenides read about 0.7, as did Ge₂Sb₂Te₅, the best-measured film, while one laboratory's films and two Te-rich glasses mostly read high. It followed the changes among bulk Ge–Ga–Se glasses, but among like tellurides it did worse than assuming none. Other temperatures are unchecked, and many such glasses soften or crystallise below 600 K.", "at_300_k_w_per_m_k": 0.203, "along_x_y_and_z_at_300_k_w_per_m_k": [0.217, 0.195, 0.197], "by_temperature_w_per_m_k": {"100 K": 0.182, "150 K": 0.194, "200 K": 0.199, "250 K": 0.201, "300 K": 0.203, "400 K": 0.204, "500 K": 0.205, "600 K": 0.205}}, "run_times": ["r²SCAN+rVV10 relaxation, perturbation theory and Allen–Feldman sums in our DFT code (100 atoms): 783 s on 16 vCPUs (AMD EPYC)."]}